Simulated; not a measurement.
{"formula": "Ag2Nb(S2)(P2S6)", "space_group": "Pnma", "property": "relaxed structure and ground state", "method": {"name": "PBE", "program": "dft", "in_general": "The crystal is relaxed with density functional theory in a plane-wave PAW code, using PBE, a GGA functional, with spin. DFT starts from a learned potential's guess (PET-MAD or PET-OMat) where that lies near the starting structure, and from the starting structure too where the guess goes far. A few collinear magnetic orders are tried wherever a moment survives, and the relaxation keeps the starting symmetry unless such an order lowers it. All this is at 0 K, for perfectly ordered crystals, without zero-point energy, spin–orbit coupling, a Hubbard U or long-range dispersion forces."}, "values": {"volume_Å3_per_atom": 22.3, "density_g_per_cm3": 3.59, "formation_energy_eV_per_atom": -0.392, "band_gap_eV": 1.61, "least_direct_gap_eV": 1.64, "magnetic_order": "none"}, "structure": {"cell": {"a": 12.518, "b": 26.868, "c": 6.895}, "sites": [["Ag", "8d", 0.0801, 0.0577, -0.0112], ["Ag", "8d", 0.1611, 0.0382, 0.5498], ["Nb", "8d", 0.1424, 0.6959, 0.9792], ["P", "8d", 0.1145, 0.6072, 0.322], ["P", "8d", 0.1683, 0.6078, 0.6391], ["S", "4c", 0.021, 0.25, 0.0425], ["S", "4c", 0.1938, 0.25, 0.5032], ["S", "4c", 0.2864, 0.25, 0.7448], ["S", "4c", 0.4289, 0.25, 0.2154], ["S", "8d", 0.018, 0.6658, 0.26], ["S", "8d", 0.034, 0.6222, 0.7969], ["S", "8d", 0.0361, 0.5395, 0.2969], ["S", "8d", 0.2533, 0.5416, 0.6796], ["S", "8d", 0.2339, 0.1662, 0.1963], ["S", "8d", 0.249, 0.6206, 0.1613]], "relaxed_in": "PBE", "starting_structure": "a measured one from the Crystallography Open Database", "before_relaxation": {"space_group": "Pnma", "cell": {"a": 12.219, "b": 26.372, "c": 6.752}, "sites": [["Ag", "8d", 0.0848, 0.0546, 0.0133], ["Ag", "8d", 0.1493, 0.0437, 0.5078], ["Nb", "8d", 0.1325, 0.6956, 0.9667], ["P", "8d", 0.1068, 0.6064, 0.3074], ["P", "8d", 0.1576, 0.6071, 0.6257], ["S", "4c", 0.0351, 0.25, 0.0604], ["S", "4c", 0.2002, 0.25, 0.4996], ["S", "4c", 0.2977, 0.25, 0.7404], ["S", "4c", 0.4388, 0.25, 0.1957], ["S", "8d", 0.005, 0.6645, 0.251], ["S", "8d", 0.0188, 0.6228, 0.7765], ["S", "8d", 0.0309, 0.5375, 0.2804], ["S", "8d", 0.2346, 0.5393, 0.6737], ["S", "8d", 0.2417, 0.1659, 0.1764], ["S", "8d", 0.2434, 0.6213, 0.1479]]}}, "measured": ["The calculation began from the structure of COD 1509676 (Wu and Bensch, Journal of Solid State Chemistry, 2008, doi:10.1016/j.jssc.2008.11.017)."], "notes_on_the_results": {"notes": ["Relaxed Ag₂Nb(S₂)(P₂S₆): space group Pnma, 104 atoms in the primitive cell, 22.30 Å³ per atom, 3.59 g/cm³", "Neighbours: Ag1 has 3 S (2 at 2.50 and 1 at 2.69 Å) and 1 Ag at 3.23 Å [AgS₃, flat, with angles of 104, 105 and 150°]. Ag2 has 5 S (4 at 2.59 to 2.77 and 1 at 3.14 Å) and 1 Ag at 3.23 Å. Nb has 8 S at 2.49 to 2.73 Å and 1 Nb at 2.91 Å. P1 and P2 have 3 S at 2.03 to 2.09 Å and 1 P at 2.29 Å. S1, S2, S3 and S4 have 1 S at 2.03 Å and 2 Nb at 2.49 to 2.52 Å. S5 and S9 have 1 P at 2.03 Å and 1 Nb at 2.61 Å (P–S–Nb 91 to 92°). S6 and S10 have 1 P at 2.04 to 2.05 Å, 1 Ag at 2.60 to 2.69 Å and 1 Nb at 2.71 to 2.73 Å. S7 has 1 P at 2.07 Å and 3 Ag (1 at 2.50, 1 at 2.68 and 1 at 3.14 Å). S8 has 1 P at 2.09 Å and 3 Ag (1 at 2.50, 1 at 2.59 and 1 at 2.77 Å).", "DFT ends in this structure both from the starting structure and from a learned potential's guess.", "Formation energy: −0.392 eV per atom, from fcc Ag (space group Fm-3m), bcc Nb (space group Im-3m), black P (space group Cmce; measured enthalpies usually start from red P or else from white P, which lies higher) and orthorhombic S₈ (space group Fddd).", "Magnetism: no moments survive from a start with parallel spins.", "Band gap (PBE): 1.61 eV, indirect, from Γ to a point near k = (0, 0, 0.17). At their nearest, the two edges' k-points lie 0.15 Å⁻¹ apart. The least direct gap is 1.64 eV, at a point near k = (0, 0, 0.09). Here k is in the reciprocal axes of the conventional cell."]}, "run_times": {"this_calculation": ["The learned potential PET-MAD, first guess at the structure, which DFT may not use (104 atoms): 31 s on 4 vCPUs (AMD EPYC).", "PBE single point, 3 runs (104 atoms): from 60 s (16 k-points) to 91 s (6 k-points, spin-polarised) on 16 vCPUs, summing to 3.9 min.", "PBE relaxation, 2 runs (104 atoms, 6 k-points): 86 s (10 steps) and 4.4 min (11 steps) on 16 vCPUs.", "PBE single point with band energies, 3 runs (104 atoms, 6 k-points): from 57 s (bands at 17 k-points) to 66 s (bands at 25 k-points) on 16 vCPUs (AMD EPYC), summing to 3.1 min.", "Together these used 3.5 vCPU-hours."]}}